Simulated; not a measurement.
{"formula": "Mg2Sn", "space_group": "Fm-3m", "property": "the elastic constants, and the bulk, shear and Young's moduli", "method": {"name": "small strains, starting from the crystal as relaxed in LAK", "program": "VASP 6.6.1", "run_in": "LAK", "as_run": ["VASP strained the relaxed crystal, in LAK."], "in_general": "The cell is strained slightly along each independent direction, its atoms are relaxed, and the elastic constants are read from the stresses, in the ground state's own method and magnetic order. The moduli are Hill's means for a dense polycrystal at 0 K. They say how a perfect crystal gives at first, and nothing of when it yields or breaks. Our DFT code, VASP or ABINIT gives the forces and stresses, and our own scripts fit the constants to them. Outside our DFT code they also relax the atoms, and they correct VASP's stress for its cutoff."}, "notes": ["VASP strained the relaxed crystal, in LAK."], "structure": {"cell": {"a": 6.823}, "sites": [["Mg", "8c", 0.25, 0.25, 0.25], ["Sn", "4a", 0, 0, 0]], "relaxed_in": "LAK", "starting_structure": "a measured one from the Crystallography Open Database"}, "values": {"bulk_modulus_in_GPa": 43, "shear_modulus_in_GPa": 33, "Young's_modulus_in_GPa": 79}, "notes_on_the_results": {"notes": ["Elastic constants in GPa (atoms relaxed under strains of about 2%): C₁₁ = 79.6, C₁₂ = 25.1, C₄₄ = 37.8.", "A polycrystal, by Hill's mean: bulk modulus 43.2 GPa, shear modulus 33.2 GPa, Young's modulus 79.2 GPa, Poisson's ratio 0.19."]}, "run_times": {"this_calculation": ["The learned potential PET-OMat, finite-difference Hessian to precondition DFT's relaxation, 2 runs (3 atoms): 12 to 14 s each on 4 vCPUs (AMD EPYC).", "VASP, LAK relaxation in a fixed cell for the elastic constants, 2 runs (3 atoms, 15×15×15 k-mesh, 3 steps): 5.4 to 7.9 min each on 16 vCPUs (AMD EPYC).", "Together these used 3.6 vCPU-hours."]}}